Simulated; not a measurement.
{"formula": "C4H3BrN2", "space_group": "P2_1/c", "property": "refractive index and optical absorption", "method": {"name": "r²SCAN+rVV10 by independent particles, moved to HSE06's gap, without excitons, local fields, phonons or spin–orbit coupling", "program": "dft", "known_error": "In our tests on three crystals of molecules or rare-gas atoms the refractive index was 6 to 9% too high, partly because their relaxed cells are denser than the measured ones."}, "notes": ["Local fields, which are strong in a molecule or a molecular ion, would lower the index most along its bonds, and can halve the birefringence.", "The onsets rest on HSE06's gap, which is too narrow in such crystals, and leave out excitons, which lower a real edge and so take back much of that error, or reverse it. In our two tests, that gap lay 0.3 and 0.4 eV above the measured edge of absorption.", "Coordinates of k are in the reciprocal axes of the conventional cell.", "The remaining notes are on the crystal's structure and ground state.", "In a crystal of molecules, the gap in r²SCAN+rVV10 was typically 35 to 45% narrower than by G₀W₀ in our tests."], "structure": {"cell": {"a": 6.094, "b": 12.438, "c": 6.959, "beta": 115.28}, "sites": [["C", "4e", 0.0069, 0.1854, 0.3577], ["C", "4e", 0.0147, 0.1322, 0.8723], ["C", "4e", 0.2326, 0.6876, 0.1697], ["C", "4e", 0.3381, 0.7131, 0.6725], ["H", "4e", 0.1002, 0.1102, 0.3627], ["H", "4e", 0.1169, 0.0584, 0.8901], ["H", "4e", 0.5232, 0.7071, 0.6885], ["N", "4e", 0.1311, 0.2238, 0.8784], ["N", "4e", 0.213, 0.6223, 0.6513], ["Br", "4e", 0.4175, 0.5611, 0.2097]], "relaxed_in": "r²SCAN+rVV10", "starting_structure": "a measured one from the Crystallography Open Database"}, "values": {"refractive_index_at_long_wavelengths": 1.83, "electronic_permittivity": 3.34, "refractive_index_at_589_nm": 1.87, "refractive_index_at_589_nm_by_polarisation": {"nearly perpendicular to the ab plane": 1.57, "at 9° from a": 1.96, "along b": 2.04}, "birefringence_at_long_wavelengths": 0.429, "birefringence_at_589_nm": 0.471, "abbe_number": 25, "onset_of_direct_absorption_at_1_per_μm_eV": 4.54, "onset_above_band_gap_eV": 0.04, "onset_of_direct_absorption_at_10_per_μm_eV": 4.76, "direct_absorption_at_589_nm_per_μm": 0, "efficiency_of_an_ideal_solar_cell_0.5_μm_thick_by_direct_absorption_percent": 0.0}, "ground_state": {"method": "r²SCAN+rVV10", "program": "dft", "energy_above_hull_meV_per_atom": 359, "magnetic_order": "none"}, "notes_on_the_results": {"notes": ["Every transition is moved up by 0.93 eV, which makes the least direct gap 4.51 eV, as in HSE06. That is also its band gap, to within 0.02 eV.", "The transition across r²SCAN+rVV10's least direct gap, at a point near k = (0.43, 0.01, −0.23), is forbidden or nearly so: its Kane energy 2|p|²/m is under 0.01 eV. The first transition at that point whose mean Kane energy is 1 eV or more lies 1.05 eV higher.", "The polarisations' onsets lie close together: their spread, from where one reaches 1 per μm to where all do, is 0.04 eV.", "Up to 12 eV, the mean ε₂, smoothed by 0.1 eV, has peaks of 4.1 at 5.4 eV and 4.7 at 7.1 eV.", "The remaining notes are on the crystal's structure and ground state.", "Its volume ends 5% smaller than in the measured structure from which it began. The calculation leaves out thermal and zero-point expansion."]}, "run_times": {"this_property": ["HSE06 single point with band energies (40 atoms, 12 k-points, bands at 8 k-points): 23 s on 16 vCPUs (AMD EPYC).", "r²SCAN+rVV10 single point with independent-particle optics (40 atoms, 40 k-points, 180 bands, k·p interpolation between the k-points): 29 s on 16 vCPUs (AMD EPYC).", "r²SCAN+rVV10 single point with independent-particle optics (40 atoms, 40 k-points, 1 k-point for the optics, 65 empty bands): 22 s on 16 vCPUs (AMD EPYC).", "Together these used 20 vCPU-minutes."]}}